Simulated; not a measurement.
{"formula": "Zn3Sn2O7", "space_group": "Cmc2_1", "property": "relaxed structure and formation energy", "method": {"name": "r²SCAN", "program": "dft", "known_error": "On oxides and halides in our tests, it missed measured formation enthalpies by 0.07 eV per atom and volumes by 1% on average. Its competing phases and elements may have used any of our builds. Put on one zero, their energies agreed within 0.13 meV per atom in nine of ten, but about one magnetic run in fifty ended in another state."}, "notes": ["A learned potential took the relaxation's first steps, and DFT finished it. No distortion of lower symmetry was looked for, except any that an order of spins or orbitals brings, so the crystal may be unstable against one.", "The values with spin–orbit coupling rest on a further run, with no atom moved. All the others leave it out.", "The hull is built from a list of measured and predicted phases of these elements, in the same method. Most of those were relaxed by a learned potential and then loosely by DFT, which in a few left the potential's cell as it was.", "A label such as Zn1 counts that element's sites, in the structure's order.", "The formation energy is relative to hcp Zn, grey Sn and O₂ molecules.", "Our list of phases has no other structure of this formula, so none was compared.", "The relaxed crystal is itself among the listed phases, one from the Materials Project.", "The gap of an oxide of Zn, Cd, In or tetravalent Sn in r²SCAN is often half the real one."], "structure": {"cell": {"a": 18.785, "b": 5.327, "c": 5.312}, "sites": [["Zn", "4a", 0, 0.2465, 0], ["Zn", "8b", 0.2045, 0.2764, 0.0667], ["Sn", "8b", 0.1038, 0.2473, 0.5294], ["O", "4a", 0, 0.1204, 0.6242], ["O", "8b", 0.0745, 0.4185, 0.2014], ["O", "8b", 0.1358, 0.0826, 0.8558], ["O", "8b", 0.2056, 0.3692, 0.4386]], "relaxed_in": "r²SCAN", "before_relaxation": {"source": "a calculated one from the Alexandria database", "space_group": "Cmc2_1", "cell": {"a": 19.059, "b": 5.423, "c": 5.386}, "sites": [["Zn", "4a", 0, 0.2447, 0], ["Zn", "8b", 0.2042, 0.2784, 0.0619], ["Sn", "8b", 0.1038, 0.247, 0.5274], ["O", "4a", 0, 0.1209, 0.624], ["O", "8b", 0.0745, 0.4183, 0.1994], ["O", "8b", 0.1358, 0.0825, 0.8534], ["O", "8b", 0.2056, 0.3679, 0.4352]]}}, "values": {"formation_energy_eV_per_atom": -1.698, "energy_above_hull_meV_per_atom": 55, "cohesive_energy_eV_per_atom": 4.27, "band_gap_eV": 1.88, "gap_is_direct": true, "least_direct_gap_eV": 1.88, "density_g_per_cm3": 6.82, "volume_Å3_per_atom": 11.07, "magnetic_order": "none", "formation_energy_with_spin_orbit_eV_per_atom": -1.694, "band_gap_with_spin_orbit_eV": 1.88, "least_direct_gap_with_spin_orbit_eV": 1.88, "dimensions_of_bonding": 3, "is_polar": true, "nearest_neighbours_Å": {"Zn–O": 1.98, "Sn–O": 2.03}, "neighbours": {"Zn1": "8 O (4 at 1.99 to 2.11 and 4 at 2.77 to 2.80 Å)", "Zn2": "6 O (4 at 1.98 to 2.04 and 2 at 2.65 to 2.77 Å)", "Sn": "6 O at 2.03 to 2.12 Å [SnO₆ octahedron, angles 84 to 96°]", "O1": "2 Zn at 2.06 and 2.11 Å and 2 Sn at 2.12 Å", "O2": "3 Zn (1 at 1.99, 1 at 2.65 and 1 at 2.77 Å) and 2 Sn at 2.04 and 2.08 Å", "O3": "3 Zn (1 at 2.00, 1 at 2.77 and 1 at 2.80 Å) and 2 Sn at 2.03 and 2.07 Å", "O4": "3 Zn (1 at 1.98, 1 at 2.01 and 1 at 2.04 Å) and 1 Sn at 2.08 Å"}, "shortest_distances_of_other_pairs_Å": {"Zn–Sn": 3.11, "Zn–Zn": 3.17, "Sn–Sn": 3.74}, "lowest_mixture_of_other_formulas": [{"formula": "SnO2", "space_group": "P4_2/mnm", "share_of_atoms": 0.5, "formation_energy_eV_per_atom": -1.869, "structure_is_from": "the Materials Project"}, {"formula": "ZnO", "space_group": "P6_3mc", "share_of_atoms": 0.5, "formation_energy_eV_per_atom": -1.636, "structure_is_from": "the Materials Project"}], "energy_above_that_mixture_meV_per_atom": 55}, "notes_on_the_results": {"notes": ["Through its 8 O, Zn1 shares faces with 2 Sn, edges with 4 Zn and 4 Sn, and corners with 6 Zn and 2 Sn. Through its 6 O, Zn2 shares a face with 1 Sn, edges with 1 Zn and 2 Sn, and corners with 10 Zn (Zn–O–Zn 104 to 143°) and 2 Sn. Through its 6 O, Sn shares faces with 2 Zn, edges with 4 Zn, and corners with 3 Zn and 5 Sn (Sn–O–Sn 131 to 133°).", "No moments survive from a start with parallel spins.", "The band gap is direct, at Γ."]}, "run_times": {"relaxation_and_ground_state": ["The learned potential PET-MAD, first guess at the structure, which DFT may not use (24 atoms): 14 s on 4 vCPUs (Intel Xeon).", "r²SCAN single point, 3 runs (24 atoms): from 14 s (24 k-points) to 40 s (144 k-points) on 4 vCPUs (AMD EPYC), summing to 83 s.", "r²SCAN relaxation (24 atoms, 36 k-points, 4 steps): 9 s on 16 vCPUs (AMD EPYC).", "r²SCAN single point with band energies (24 atoms, 36 k-points, bands at 62 k-points): 15 s on 16 vCPUs (AMD EPYC).", "r²SCAN single point with band energies, 2 runs (24 atoms, 36 k-points, bands at 10 k-points): 19 to 21 s each on 4 vCPUs (AMD EPYC).", "r²SCAN+SOC single point with band energies (24 atoms, 24 k-points, bands at 10 k-points): 17 s on 16 vCPUs (AMD EPYC).", "Together these used 20 vCPU-minutes."]}}